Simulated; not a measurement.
{"formula": "VW2Ir3", "space_group": "Pmmm", "property": "plasma frequency and Fermi velocity", "method": {"name": "r²SCAN", "program": "The DFT code and BoltzTraP2 26.3.1", "known_error": "In our tests on 28 metals, its plasma frequencies missed the measured ones by 13% in the median and were mostly too high, most of all in the magnets Fe and FeSn, at 1.7 and 2.6 times the measured."}, "notes": ["BoltzTraP2 interpolated the bands from 2550 irreducible k-points. The sums over the Fermi surface are at 300 K, without spin–orbit coupling. The plasma frequency is Drude's, unscreened. All electrons are taken to have one mean free path λ, which isn't calculated. Correlations that make electrons heavier are left out."], "structure": {"cell": {"a": 2.754, "b": 3.842, "c": 8.225}, "sites": [["V", "1a", 0, 0, 0], ["W", "2q", 0, 0, 0.329], ["Ir", "1h", 0.5, 0.5, 0.5], ["Ir", "2t", 0.5, 0.5, 0.1634]], "relaxed_in": "r²SCAN", "starting_structure": "a calculated one from the Alexandria database"}, "values": {"plasma_frequency_eV": 6.5, "rms_fermi_velocity_1e5_m_per_s": 6.47, "resistivity_times_mean_free_path_1e-16_ohm_m2": 8.07, "lowest_plasma_frequency_eV": 6.25, "highest_plasma_frequency_eV": 6.73, "resistivity_times_mean_free_path_along_best_axis_1e-16_ohm_m2": 6.87, "resistivity_times_mean_free_path_along_worst_axis_1e-16_ohm_m2": 9.22}, "ground_state": {"method": "r²SCAN", "program": "dft", "energy_above_hull_meV_per_atom": 25, "magnetic_order": "none"}, "notes_on_the_results": {"notes": ["The plasma frequency is 6.73 eV along a, 6.52 along b and 6.25 along c, with a root mean square of 6.50. On their own k-mesh, these sums have 0.56 states per eV and atom at the Fermi level.", "The resistivity times λ is 6.87 × 10⁻¹⁶ Ω m² along a, 8.50 along b and 9.22 along c, with a harmonic mean of 8.07."]}, "run_times": {"this_property": ["r²SCAN single point with band energies, 4 runs (6 atoms, 480 k-points): from 17 s (bands at 153 k-points) to 29 s (bands at 320 k-points) on 4 vCPUs (AMD EPYC), summing to 92 s.", "r²SCAN single point with band energies, 4 runs (6 atoms, 480 k-points): from 8 s (bands at 392 k-points) to 15 s (bands at 1,275 k-points) on 16 vCPUs (AMD EPYC), summing to 44 s.", "BoltzTraP2, band interpolation and Boltzmann transport, 4 runs (6 atoms, 9 bands): from 15 s (153 irreducible k-points) to 48 s (2,550 irreducible k-points) on 4 vCPUs (AMD EPYC), summing to 1.8 min.", "Together these used 25 vCPU-minutes."]}}